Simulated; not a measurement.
{"material": "Al(001) on SrVO₃(110) (cubic perovskite structure)", "family": "metal films on ceramics with which they would react", "design": {"metal": "Al(001)", "substrate": "SrVO3(110)"}, "interface": "Al(001) on SrVO₃(110) (cubic perovskite structure)", "metal_structure": "fcc", "model": "A clean film on a clean face, at 0 K. It is strained to a common cell with at least six of its atoms to a layer, and never to a smaller one or a multiple of that, even where the two lattices match, so it usually meets the face at many different sites. The work of adhesion is the work to part them, or twice the metal's surface energy if that is less. The contact angle follows from it by the Young–Dupré equation.", "method": "r²SCAN+rVV10 with PAW at 450 eV, in the DFT code. The learned potential PET-MAD searched for the face's reconstruction and the film's placing, and DFT relaxed the lowest that it found, with the ceramic's lower half held and the film's outer layers rigid. There is no dipole correction. Each material's crystal and surface energy, and an insulator's band edges, were calculated once beforehand, and aren't among this design's timed runs.", "check_against_measurements": {"summary": "This method failed its check. On 45 pairs that would react, changes in the work of adhesion were 1.3 J/m² from those of liquid drops, mostly read at second hand, where 0.45 was allowed and predicting none gives 0.94. Under half of the large changes had the right sign. The drops' works were divided by 0.78, for temperature. A real drop lies on the products of its reaction, while this film lies on the unreacted crystal. The angle was not scored, and the height and any barrier are unchecked.", "properties": {}}, "warnings": ["This face is polar, so half of its outermost plane was moved to the slab's other side. A real one may be compensated otherwise."], "caution": "Some of these results are doubtful; see the notes after them.", "work_of_adhesion_J_per_m2": 1.44, "work_to_part_J_per_m2": 1.44, "work_to_part_before_sides_relax_J_per_m2": 2.71, "work_to_part_by_PET_MAD_J_per_m2": 1.11, "contact_angle_degrees": 78, "metal_surface_energy_J_per_m2": 1.2, "ceramic_surface_energy_mean_of_both_faces_J_per_m2": 1.66, "first_layer_above_highest_ceramic_atom_angstrom": 1.37, "first_layer_to_nearest_ceramic_atom": {"Al–O": {"least_angstrom": 1.74, "mean_angstrom": 2.55}, "Al–V": {"least_angstrom": 3.2, "mean_angstrom": 3.46}, "Al–Sr": {"least_angstrom": 3.17, "mean_angstrom": 3.51}}, "in_the_top_angstrom_of_a_cell_of_the_bare_face": "1 O", "area_angstrom2": 61.8, "film_principal_strains": [0.0151, -0.043], "angle_as_laid_between_film_shortest_in_plane_bond_and_face_shortest_repeat_degrees": 0.0, "k_mesh": [5, 2, 1], "crystals": ["SrVO₃ is indexed in Pm-3m, with a = 3.818 Å, as DFT relaxed it. It started from the Crystallography Open Database's entry 1512117, which PET-MAD relaxed first."], "structure_relaxed_by_PET_MAD": {"cell_angstrom": [[-5.399, 0.0, 0.0], [0.0, -11.453, 0.0], [0.0, 0.0, 29.307]], "elements": ["O", "O", "O", "V", "V", "V", "O", "O", "O", "Sr", "Sr", "Sr", "O", "O", "O", "O", "O", "O", "V", "V", "V", "O", "O", "O", "Sr", "Sr", "Sr", "O", "O", "O", "O", "O", "O", "V", "V", "V", "O", "O", "O", "Sr", "Sr", "Sr", "O", "O", "O", "O", "O", "O", "V", "V", "V", "O", "O", "O", "Sr", "Sr", "Sr", "O", "O", "O", "Al", "Al", "Al", "Al", "Al", "Al", "Al", "Al", "Al", "Al", "Al", "Al", "Al", "Al", "Al", "Al", "Al", "Al", "Al", "Al", "Al", "Al", "Al", "Al", "Al", "Al", "Al", "Al", "Al", "Al", "Al", "Al"], "positions_angstrom": [[-1.288, -5.726, 5.5], [-1.288, -1.908, 5.5], [-1.288, -9.543, 5.5], [-2.525, -5.718, 6.653], [-2.525, -1.9, 6.653], [-2.525, -9.536, 6.653], [-2.823, -7.637, 6.605], [-2.823, -3.819, 6.605], [-2.823, -0.001, 6.605], [-0.014, -7.632, 6.672], [-0.014, -3.814, 6.672], [-0.014, -11.45, 6.672], [-1.47, -5.727, 8.088], [-1.47, -1.909, 8.088], [-1.47, -9.545, 8.088], [-4.181, -5.727, 7.831], [-4.181, -1.909, 7.831], [-4.181, -9.544, 7.831], [-0.019, -5.728, 9.356], [-0.019, -1.91, 9.356], [-0.019, -9.545, 9.356], [-0.011, -7.635, 9.327], [-0.011, -3.817, 9.327], [-0.011, -11.453, 9.327], [-2.765, -7.636, 9.336], [-2.765, -3.818, 9.336], [-2.765, -11.453, 9.336], [-4.049, -5.727, 10.686], [-4.049, -1.909, 10.686], [-4.049, -9.545, 10.686], [-1.35, -5.727, 10.686], [-1.35, -1.909, 10.686], [-1.35, -9.545, 10.686], [-2.718, -5.713, 12.03], [-2.723, -1.91, 12.038], [-2.718, -9.557, 12.028], [-2.693, -7.635, 12.059], [-2.709, -3.815, 12.056], [-2.708, -0.003, 12.056], [-0.031, -7.635, 11.986], [-0.034, -3.809, 12.012], [-0.036, -0.014, 12.01], [-1.402, -5.681, 13.511], [-1.411, -1.912, 13.536], [-1.406, -9.59, 13.512], [-4.066, -5.734, 13.428], [-4.116, -1.908, 13.339], [-4.069, -9.538, 13.424], [-5.382, -5.738, 14.687], [-5.315, -1.911, 14.716], [-5.38, -9.535, 14.678], [-0.138, -7.638, 14.698], [0.027, -3.837, 14.828], [0.017, 0.019, 14.826], [-2.716, -7.624, 14.595], [-2.706, -3.771, 14.711], [-2.708, -11.5, 14.702], [-4.139, -6.106, 16.26], [-3.816, -1.904, 15.93], [-4.148, -9.214, 16.258], [-6.722, -13.435, 17.689], [-6.821, -10.598, 17.8], [-6.901, -7.714, 17.856], [-6.827, -16.292, 17.762], [-9.453, -13.418, 17.677], [-9.507, -10.425, 17.694], [-9.655, -7.664, 17.347], [-9.51, -16.368, 17.703], [-8.136, -14.839, 19.732], [-8.137, -12.021, 19.74], [-8.194, -9.134, 19.768], [-8.2, -6.263, 19.754], [-5.436, -14.853, 19.733], [-5.427, -12.0, 19.736], [-5.464, -9.116, 19.754], [-5.468, -6.274, 19.743], [-6.794, -13.424, 21.813], [-6.794, -10.561, 21.813], [-6.794, -7.697, 21.813], [-6.794, -16.288, 21.813], [-9.494, -13.424, 21.813], [-9.494, -10.561, 21.813], [-9.494, -7.697, 21.813], [-9.494, -16.288, 21.813], [-8.144, -14.856, 23.807], [-8.144, -11.992, 23.807], [-8.144, -9.129, 23.807], [-8.144, -6.266, 23.807], [-5.444, -14.856, 23.807], [-5.444, -11.992, 23.807], [-5.444, -9.129, 23.807], [-5.444, -6.266, 23.807]]}, "structure_relaxed_by_DFT": {"cell_angstrom": [[-5.399, 0.0, 0.0], [0.0, -11.453, 0.0], [0.0, 0.0, 29.307]], "elements": ["O", "O", "O", "V", "V", "V", "O", "O", "O", "Sr", "Sr", "Sr", "O", "O", "O", "O", "O", "O", "V", "V", "V", "O", "O", "O", "Sr", "Sr", "Sr", "O", "O", "O", "O", "O", "O", "V", "V", "V", "O", "O", "O", "Sr", "Sr", "Sr", "O", "O", "O", "O", "O", "O", "V", "V", "V", "O", "O", "O", "Sr", "Sr", "Sr", "O", "O", "O", "Al", "Al", "Al", "Al", "Al", "Al", "Al", "Al", "Al", "Al", "Al", "Al", "Al", "Al", "Al", "Al", "Al", "Al", "Al", "Al", "Al", "Al", "Al", "Al", "Al", "Al", "Al", "Al", "Al", "Al", "Al", "Al"], "positions_angstrom": [[-1.288, -5.726, 5.5], [-1.288, -1.908, 5.5], [-1.288, -9.543, 5.5], [-2.525, -5.718, 6.653], [-2.525, -1.9, 6.653], [-2.525, -9.536, 6.653], [-2.823, -7.637, 6.605], [-2.823, -3.819, 6.605], [-2.823, -0.001, 6.605], [-0.014, -7.632, 6.672], [-0.014, -3.814, 6.672], [-0.014, -11.45, 6.672], [-1.47, -5.727, 8.088], [-1.47, -1.909, 8.088], [-1.47, -9.545, 8.088], [-4.181, -5.727, 7.831], [-4.181, -1.909, 7.831], [-4.181, -9.544, 7.831], [-0.019, -5.728, 9.356], [-0.019, -1.91, 9.356], [-0.019, -9.545, 9.356], [-0.011, -7.635, 9.327], [-0.011, -3.817, 9.327], [-0.011, -11.453, 9.327], [-2.765, -7.636, 9.336], [-2.765, -3.818, 9.336], [-2.765, -11.453, 9.336], [-4.049, -5.727, 10.686], [-4.049, -1.909, 10.686], [-4.049, -9.545, 10.686], [-1.35, -5.727, 10.686], [-1.35, -1.909, 10.686], [-1.35, -9.545, 10.686], [-2.701, -5.718, 12.023], [-2.7, -1.911, 12.02], [-2.701, -9.558, 12.021], [-2.696, -7.638, 12.051], [-2.705, -3.818, 12.04], [-2.706, -0.005, 12.038], [-0.016, -7.637, 11.988], [-0.013, -3.812, 12.006], [-0.015, -0.012, 12.005], [-1.39, -5.687, 13.486], [-1.398, -1.914, 13.513], [-1.394, -9.595, 13.485], [-4.052, -5.73, 13.438], [-4.105, -1.912, 13.331], [-4.056, -9.55, 13.431], [-5.388, -5.747, 14.678], [-5.31, -1.918, 14.698], [-5.386, -9.54, 14.67], [-0.13, -7.644, 14.665], [0.024, -3.84, 14.811], [0.02, 0.011, 14.81], [-2.714, -7.639, 14.596], [-2.7, -3.778, 14.664], [-2.703, -11.504, 14.663], [-4.169, -6.137, 16.287], [-3.81, -1.914, 15.915], [-4.17, -9.197, 16.279], [-6.72, -13.42, 17.704], [-6.828, -10.57, 17.73], [-6.946, -7.706, 17.825], [-6.829, -16.278, 17.714], [-9.459, -13.409, 17.642], [-9.511, -10.426, 17.663], [-9.693, -7.668, 17.346], [-9.512, -16.365, 17.667], [-8.128, -14.829, 19.68], [-8.131, -12.01, 19.682], [-8.188, -9.144, 19.738], [-8.192, -6.242, 19.724], [-5.438, -14.842, 19.679], [-5.437, -11.998, 19.679], [-5.471, -9.116, 19.695], [-5.476, -6.262, 19.69], [-6.81, -13.422, 21.762], [-6.81, -10.559, 21.762], [-6.81, -7.695, 21.762], [-6.81, -16.285, 21.762], [-9.51, -13.422, 21.762], [-9.51, -10.559, 21.762], [-9.51, -7.695, 21.762], [-9.51, -16.285, 21.762], [-8.16, -14.854, 23.757], [-8.16, -11.99, 23.757], [-8.16, -9.127, 23.757], [-8.16, -6.264, 23.757], [-5.461, -14.854, 23.757], [-5.461, -11.99, 23.757], [-5.461, -9.127, 23.757], [-5.461, -6.264, 23.757]]}, "notes_on_the_results": {"known_limit": "There is no Hubbard U, and no spin unless the metal is a magnet, so the oxide's metal ions at the cut face may be poorly described. ", "warnings": ["The ceramic's highest atom, from which the height is taken, is one O that stands 0.41 Å higher than the top of the bare face. It needn't have risen alone.", "By PET-MAD's energies of known phases, these two would react, by 0.43 eV an atom. This is their contact before any new phase has grown."]}, "run_times": ["search of a film's placings with PET-MAD (92 atoms): 61 s on 16 vCPUs (AMD EPYC).", "r²SCAN+rVV10 relaxation of a slab, 5 runs (32 to 92 atoms): 30 to 334 s each on 16 vCPUs (AMD EPYC, Intel Xeon)."]}